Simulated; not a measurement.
{"formula": "Ba2Pd4GaSn", "space_group": "P-3m1", "property": "optical response and colour of a metal", "method": {"name": "r²SCAN", "program": "dft", "known_error": "In our tests on 21 metals, its reflectance near 633 nm missed the measured one by 4 percentage points in the median, but by 19 to 28 in copper, TiN and AuAl₂, and in an earlier test by 38 in VN."}, "notes": ["The spectrum is that of independent particles, without local fields or spin–orbit coupling. The free electrons' damping isn't calculated, but taken as 0.1 eV. The transitions between bands are smeared by 0.1 eV, and their lifetimes, which would smooth peaks and dips, are left out.", "A reflectance is a flat surface's at normal incidence, and the colour is that of its mirror reflection in daylight. They and ε are means over polarisations. The film is free-standing and has that mean ε, and the sunlight is AM1.5G. The sphere is far smaller than the wavelength, and a value for a range is a mean over photon energy.", "The lowest plasmon is taken as the first energy at which ε₁ rises through zero with an ε₂ under 2, or under 5 if that zero is sharp. The strongest peak of energy loss can lie far higher. Over 8 eV ε₁ often grazes zero, so the plasmon can be many eV wide, and another zero could have counted. Its energy hasn't been tested against measurement."], "values": {"unscreened_plasma_energy_of_free_electrons_eV": 4.94, "least_unscreened_plasma_energy_over_polarisations_eV": 0.94, "polarisation_of_plasmon_and_onset": "across c", "lowest_plasmon_eV": 9.49, "interband_onset_eV": null, "reflectance_percent": {"450 nm": 44, "550 nm": 46, "633 nm": 47, "650 nm": 50}, "permittivity_at_633_nm": {"ε1": -1.7, "ε2": 7.4}, "interband_ε2": {"0.5 eV": 32, "0.75 eV": 12, "1 eV": 11, "1.25 eV": 10, "1.5 eV": 7.3, "2 eV": 7.4, "3 eV": 5.7, "5 eV": 4.7}, "plasmonic_quality_−ε1/ε2_at_633_nm": 0.23, "colour_CIELAB": {"L*": 73, "a*": -1, "b*": 2, "C*": 2}, "sunlight_absorbed_by_an_opaque_piece_percent": 40, "daylight_through_a_10_nm_film_percent": 46, "width_of_hyperbolic_range_eV": 0.19, "absorption_of_a_small_sphere_in_water_um2_per_um3": {"400 to 700 nm": 31, "700 to 1350 nm": 6.2}, "mean_interband_ε2_from_800_to_2500_nm": 13}, "structure": {"cell": {"a": 4.537, "c": 11.197}, "sites": [["Ba", "2d", "1/3", "2/3", 0.2459], ["Pd", "2d", "1/3", "2/3", 0.5468], ["Pd", "2d", "1/3", "2/3", 0.9615], ["Ga", "1a", 0, 0, 0], ["Sn", "1b", 0, 0, 0.5]], "relaxed_in": "r²SCAN", "starting_structure": "a calculated one from the Open Quantum Materials Database"}, "ground_state": {"method": "r²SCAN", "program": "dft", "energy_above_hull_meV_per_atom": 51, "magnetic_order": "none"}, "notes_on_the_results": {"notes": ["The free electrons' plasma energy is 4.94 eV (6.0 across c and 0.9 along c). The plasmon is given for light polarised across c, where the crystal conducts best. That polarisation's ε₁ first rises through zero at 4.12 eV, but with an ε₂ of 4.1 that is too damped to count as a plasmon. With such a loss a zero counts only if its width is under a fifth of its energy, and this one's width is 2.61 eV. The lowest zero that is sharp, or has little loss, is the plasmon at 9.49 eV.", "Up to 8 eV, the mean ε₂ of the transitions between bands has a local peak of 8.3 at 2.3 eV. For light polarised across c, the ε₂ of the transitions between bands is already over 1 at 0.3 eV, the lowest energy that is looked at, so no onset is given. A clear window, in which it stays under 1 just above the plasmon, is looked for only where the plasmon lies under 5 eV.", "At 633 nm, by axis, ε is −4.5 + 7.0i across c and 4.0 + 8.1i along c. Depending on the polarisation, it reflects 54% across c and 33% along c, a contrast of 22 points by the unrounded values.", "The absorption of a small sphere of it in water has no strong, clear peak between 0.5 and 5 eV, but rises to 90 μm² per μm³ by 5 eV. The sphere's plasmon needs ε₁ near −3.5 and a small ε₂.", "From 0.75 eV to 0.94 eV the crystal is hyperbolic: ε₁ is negative for one polarisation and positive for another, and in both larger in size than ε₂. The loss matters least at 0.84 eV, where ε is −66 + 15i across c and 17 + 12i along c. Its lower end is set by the positive ε₁, and just beyond it ε is 11 + 12i along c. Its upper end is set by the positive ε₁, and just beyond it ε is 18 + 19i along c."]}, "run_times": {"this_property": ["r²SCAN single point with independent-particle optics (8 atoms, 400 k-points, 147 bands, k·p interpolation between the k-points): 2.1 min on 4 vCPUs (AMD EPYC)."]}}